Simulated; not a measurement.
{"formula": "Cr3AlB4", "space_group": "Pmmm", "property": "plasma frequency and Fermi velocity", "method": {"name": "r²SCAN", "program": "The DFT code and BoltzTraP2 26.3.1", "known_error": "In our tests on 28 metals, its plasma frequencies missed the measured ones by 13% in the median and were mostly too high, most of all in the magnets Fe and FeSn, at 1.7 and 2.6 times the measured."}, "notes": ["BoltzTraP2 interpolated the bands from 660 irreducible k-points. The sums over the Fermi surface are at 300 K, without spin–orbit coupling. The plasma frequency is Drude's, unscreened. All electrons are taken to have one mean free path λ, which isn't calculated. Correlations that make electrons heavier are left out.", "These are the figures of the magnetic order that is given, and can change much with that order.", "The remaining notes are on the crystal's structure and ground state.", "r²SCAN can give a metal moments that are too large, or that the real one lacks, and can choose the wrong order."], "caution": "Some of these results are doubtful; see the notes after them.", "structure": {"cell": {"a": 2.971, "b": 2.923, "c": 8.041}, "sites": [["Cr", "1a", 0, 0, 0], ["Cr", "2r", 0, 0.5, 0.2988], ["Al", "1d", 0.5, 0, 0.5], ["B", "2s", 0.5, 0, 0.2226], ["B", "2t", 0.5, 0.5, 0.1074]], "relaxed_in": "r²SCAN", "starting_structure": "a measured one from the Crystallography Open Database"}, "values": {"plasma_frequency_eV": 1.28, "rms_fermi_velocity_1e5_m_per_s": 1.74, "resistivity_times_mean_free_path_1e-16_ohm_m2": 57.1, "lowest_plasma_frequency_eV": 0.37, "highest_plasma_frequency_eV": 1.56, "resistivity_times_mean_free_path_along_best_axis_1e-16_ohm_m2": 39.3, "resistivity_times_mean_free_path_along_worst_axis_1e-16_ohm_m2": 545}, "ground_state": {"method": "r²SCAN", "program": "dft", "energy_above_hull_meV_per_atom": 0, "magnetic_order": "antiferromagnetic", "kind_of_order_is_decided_in_this_method": false}, "notes_on_the_results": {"notes": ["The plasma frequency is 1.56 eV along a, 1.52 along b and 0.37 along c, with a root mean square of 1.28.", "The resistivity times λ is 39.3 × 10⁻¹⁶ Ω m² along a, 39.6 along b and 545 along c, with a harmonic mean of 57.1.", "In this method it has few carriers, whose number rests on a slight overlap of the bands, so these figures are only rough.", "The remaining notes are on the crystal's structure and ground state.", "The magnetic order is undecided, since the lowest states are too close to rank with confidence.", "In its magnetic order, a distortion shifts atoms by up to 0.02 Å, which is averaged out in the structure that is given."]}, "run_times": {"this_property": ["r²SCAN single point with band energies, 5 runs (16 atoms, 720 k-points, spin-polarised): from 1.7 min (bands at 102 k-points) to 2.1 min (bands at 258 k-points) on 16 vCPUs, summing to 9.7 min.", "BoltzTraP2, band interpolation and Boltzmann transport, 3 runs (16 atoms, 16 bands): from 3 s (102 irreducible k-points) to 4 s (660 irreducible k-points) on 4 vCPUs (AMD EPYC), summing to 10 s.", "Together these used 2.6 vCPU-hours."]}}